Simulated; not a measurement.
{"formula": "SbAtBr2", "space_group": "C2/m", "property": "effective masses", "method": {"name": "r²SCAN+rVV10 without spin–orbit coupling or phonons, as the bare bands' conductivity masses, averaged over each edge's carriers at 300 K", "program": "The DFT code and BoltzTraP2 26.3.1", "known_error": "Without spin–orbit coupling, masses in compounds of Tl, Pb, Bi, Po or At can be far off, and in our tests on two lead chalcogenides were about four times the measured ones or more."}, "notes": ["The layers lie in the ab plane.", "A carrier's mass is the harmonic mean over directions.", "The distance to the next band is the least at one k-point, among the states within 0.1 eV of the edge.", "Spin–orbit coupling on its heavy atoms can change the masses markedly.", "Coordinates of k are in the reciprocal axes of the conventional cell.", "The remaining notes are on the crystal's structure and ground state.", "Nearly all the compounds of At from which the hull is built are copies of like elements' compounds, so a missing competing phase is likelier than usual.", "Spin–orbit coupling, left out unless a result names it, is strong in At. In our r²SCAN tests it raised four astatides' formation energies by 0.2 eV per At atom, lowered KAtF₄'s by as much, and narrowed the astatides' gaps by up to 0.9 eV.", "The gap of a halide in r²SCAN+rVV10 is typically 25 to 35% too narrow, by our tests.", "With spin–orbit coupling a gap in r²SCAN+rVV10 is usually too narrow, so it needn't be nearer the real one than the gap without."], "values": {"electron_mass_mₑ": 0.51, "electron_masses_by_direction_mₑ": {"at 6° from the normal to the bc plane": 0.38, "along b": 0.41, "at 6° from c": 1.2}, "electron_mass_within_layers_mₑ": 0.41, "electron_density_of_states_mass_mₑ": 0.54, "effective_density_of_conduction_states_at_300_K_per_cm3": 9.9e+18, "conduction_bottom_at": "zone-boundary point k = (0, 0, 0.5)", "distance_to_the_next_conduction_band_eV": 0.31, "hole_mass_mₑ": 0.8, "hole_masses_by_direction_mₑ": {"at 11° from [101]": 0.57, "along b": 0.66, "at 10° from [10−1]": 2.1}, "hole_mass_within_layers_mₑ": 0.88, "hole_density_of_states_mass_mₑ": 1.2, "effective_density_of_valence_states_at_300_K_per_cm3": 3.2e+19, "valence_top_at": "zone-boundary point k = (0, 0, 0.5)", "distance_to_the_next_valence_band_eV": 0.18}, "structure": {"cell": {"a": 6.977, "b": 12.913, "c": 6.861, "beta": 104.36}, "sites": [["Sb", "4g", 0, 0.1658, 0], ["At", "4i", 0.239, 0, 0.2817], ["Br", "8j", 0.2677, 0.1775, 0.7544]], "relaxed_in": "r²SCAN+rVV10", "starting_structure": "a guess, made by putting other elements into another crystal's structure, with its cell estimated from like compounds, by learned potentials and a fit to DFT's volumes"}, "ground_state": {"method": "r²SCAN+rVV10", "program": "dft", "energy_above_hull_meV_per_atom": 24, "magnetic_order": "none"}, "run_times": {"this_property": ["r²SCAN+rVV10 single point with band energies, 5 runs (8 atoms, 36 k-points): from 10 s (bands at 64 k-points) to 22 s (bands at 320 k-points) on 16 vCPUs (AMD EPYC), summing to 93 s.", "r²SCAN+rVV10 single point with band energies (8 atoms, 36 k-points, bands at 48 k-points): 20 s on 4 vCPUs (AMD EPYC).", "BoltzTraP2, band interpolation and Boltzmann transport (8 atoms, 4 bands, 632 irreducible k-points): 28 s on 4 vCPUs (AMD EPYC).", "Together these used 28 vCPU-minutes."]}}